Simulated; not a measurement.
{"formula": "Cs2KLuCl6", "space_group": "Fm-3m", "property": "refractive index and optical absorption", "method": {"name": "r²SCAN+rVV10 by independent particles, moved to HSE06's gap, without excitons, local fields, phonons or spin–orbit coupling", "program": "dft", "known_error": "In our tests on 54 crystals with direct gaps over 1.2 eV, it missed the refractive index measured below the gap by 3% on average, while Abbe numbers were about a quarter too high, and absorption near the edge was often only half the measured."}, "notes": ["The onsets rest on HSE06's gap, which is too narrow in such halides, and leave out excitons, which lower a real edge and so take back part of that error. In our tests on five, that gap lay from 1.5 eV under the measured edge of absorption to 0.3 above it.", "The remaining notes are on the crystal's structure and ground state.", "The gap of a halide in r²SCAN+rVV10 is typically 25 to 35% too narrow, by our tests."], "caution": "Some of these results are doubtful; see the notes after them.", "values": {"refractive_index_at_long_wavelengths": 1.65, "electronic_permittivity": 2.72, "refractive_index_at_589_nm": 1.67, "abbe_number": 45, "onset_of_direct_absorption_at_1_per_μm_eV": 6.81, "onset_above_band_gap_eV": 0.15, "onset_of_direct_absorption_at_10_per_μm_eV": 6.97, "direct_absorption_at_589_nm_per_μm": 0, "efficiency_of_an_ideal_solar_cell_0.5_μm_thick_by_direct_absorption_percent": 0.0}, "structure": {"cell": {"a": 10.971}, "sites": [["Cs", "8c", 0.25, 0.25, 0.25], ["K", "4a", 0, 0, 0], ["Lu", "4b", 0.5, 0.5, 0.5], ["Cl", "24e", 0.2664, 0, 0]], "relaxed_in": "r²SCAN+rVV10", "starting_structure": "a calculated one from the Materials Project"}, "ground_state": {"method": "r²SCAN+rVV10", "program": "dft", "energy_above_hull_meV_per_atom": 6, "magnetic_order": "none"}, "notes_on_the_results": {"notes": ["Every transition is moved up by 0.70 eV, which makes the least direct gap 6.67 eV, as in HSE06. That is also its band gap.", "The transition across r²SCAN+rVV10's least direct gap, at Γ, is forbidden or nearly so: its Kane energy 2|p|²/m is under 0.01 eV. The first transition at that point whose mean Kane energy is 1 eV or more lies 0.13 eV higher.", "Up to 14 eV, the mean ε₂, smoothed by 0.1 eV, has 5 peaks, of which the lowest in energy and the most prominent are 4.4 at 7.4 eV, 3.1 at 9.0 eV, 4.0 at 9.9 eV and 4.3 at 10.9 eV.", "Spin–orbit coupling, which is left out, narrows the band gap by 0.07 eV, and may move the onsets by as much."]}, "run_times": {"this_property": ["HSE06 single point with band energies (10 atoms, 16 k-points, bands at 2 k-points): 13 s on 16 vCPUs (Intel Xeon).", "r²SCAN+rVV10 single point with independent-particle optics (10 atoms, 4×4×4 k-mesh, 114 bands, k·p interpolation between the k-points): 39 s on 4 vCPUs (Intel Xeon).", "r²SCAN+rVV10 single point with independent-particle optics (10 atoms, 4×4×4 k-mesh, 1 k-point for the optics, 40 empty bands): 24 s on 4 vCPUs (Intel Xeon).", "Together these used 7.7 vCPU-minutes."]}}